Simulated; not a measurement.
{"formula": "CaLaAgF6", "space_group": "P3", "property": "spin–orbit splittings at the band edges", "method": {"name": "r²SCAN with spin–orbit coupling", "program": "dft", "known_error": "In our tests on 11 semiconductors with no atom heavier than tellurium, r²SCAN's split-off energies were typically 5% under the measured ones (in Carrier and Wei, arXiv:cond-mat/0403409), while its gaps are usually too narrow, and its spin splittings have had only one test against measurement (Sakano et al., arXiv:1205.3005)."}, "notes": ["The bands, and so the gap, were made self-consistent with spin–orbit coupling, with no atom moved.", "The remaining notes are on the crystal's structure and ground state.", "r²SCAN puts Cu's and Ag's filled d levels too high, so such a compound's gap is typically 1 to 2 eV too narrow, and can close."], "structure": {"cell": {"a": 6.218, "c": 3.694}, "sites": [["Ag", "1a", 0, 0, 0], ["Ca", "1b", "1/3", "2/3", 0.398], ["La", "1c", "2/3", "1/3", 0.8902], ["F", "3d", 0.0885, 0.6808, 0.8964], ["F", "3d", 0.3902, 0.0828, 0.3924]], "relaxed_in": "r²SCAN", "starting_structure": "a calculated one, made by putting other elements into a structure from the Materials Project or the Crystallography Open Database and relaxing it with the learned potential PET-OMat"}, "values": {"r²SCAN_gap_without_the_coupling_eV": 4.0, "r²SCAN_gap_with_the_coupling_eV": 3.84, "valence_top_at": "A", "conduction_bottom_at": "Γ", "valence_spin_splitting_meV": 0, "valence_spin_splitting_coefficient_α_eV_Å": "under 0.05", "conduction_spin_splitting_meV": 0, "conduction_spin_splitting_coefficient_α_eV_Å": "under 0.05"}, "ground_state": {"method": "r²SCAN", "program": "dft", "energy_above_hull_meV_per_atom": 15, "magnetic_order": "none"}, "notes_on_the_results": {"notes": ["Without the coupling, neither edge is a threefold level that lies clear of the other bands, so no split-off energy is given.", "Spins at the valence edge: the band's two branches lie within 1 meV of each other. Near A they have no splitting that is linear in k, or one with a coefficient under 0.05 eV Å. The fit gives about 0.026, which is too small to be resolved here.", "Spins at the conduction edge: the band's two branches lie within 1 meV of each other. Near Γ they have no splitting that is linear in k, or one with a coefficient under 0.05 eV Å. The fit gives about 0.005, which is too small to be resolved here."]}, "run_times": {"this_property": ["r²SCAN+SOC single point with band energies (9 atoms, 72 k-points, with a search for the band edges over many further k-points): 16 s on 16 vCPUs (AMD EPYC)."]}}